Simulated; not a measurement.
{"formula": "NiMnP2O7", "space_group": "C2", "property": "a calculation that gave no result", "of": {"calculation": "a switching path"}, "method": {"name": "a switching path, for the crystal as relaxed in r²SCAN+U (U = 2.4 eV on Ni and 1.7 eV on Mn)", "program": "The DFT code for the ground state"}, "notes": ["The remaining notes are on the crystal's structure and ground state.", "In our tests on oxides, the gap in r²SCAN with a U missed measured ones by 0.5 eV on average, and was about as often too wide as too narrow.", "r²SCAN+U can choose the wrong magnetic order, or give one to a crystal that really has none."], "structure": {"cell": {"a": 6.536, "b": 8.378, "c": 4.507, "beta": 102.61}, "sites": [["Ni", "2a", 0, 0, 0], ["Mn", "2a", 0, 0.3781, 0], ["P", "4c", 0.2157, 0.6757, 0.4094], ["O", "2b", 0, 0.6331, 0.5], ["O", "4c", 0.1265, 0.1837, 0.2872], ["O", "4c", 0.2023, 0.8316, 0.2365], ["O", "4c", 0.2461, 0.5313, 0.2155]], "relaxed_in": "r²SCAN+U (U = 2.4 eV on Ni and 1.7 eV on Mn)", "starting_structure": "a calculated one from the Materials Project"}, "ground_state": {"method": "r²SCAN+U", "program": "dft", "energy_above_hull_meV_per_atom": 0, "magnetic_order": "antiferromagnetic"}, "notes_on_the_results": {"notes": ["The polarisation would be the change from a reference, a non-polar structure halfway to the reversed crystal, and each one that DFT was given couldn't be relaxed, or changed too far as it relaxed. The search found only far references, which take a large shear, or a shift of over 1.2 Å for some atom or 0.56 Å as a root mean square. A real crystal may well not switch by so long a route. Of three far references that were found, DFT was given only the nearest two."]}, "run_times": {"this_calculation": ["The learned potential PET-OMat, screening of polarisation-switching paths (22 atoms, 3 paths): 25 s on 4 vCPUs (Intel Xeon).", "r²SCAN+U relaxation, 5 runs (22 atoms, spin-polarised): from 9 s (40 k-points, 3 steps) to 71 s (48 k-points, 22 steps) on 16 vCPUs (AMD EPYC), summing to 2.2 min.", "r²SCAN+U single point (22 atoms, 160 k-points, spin-polarised): 26 s on 16 vCPUs (AMD EPYC).", "Together these used 44 vCPU-minutes."]}}